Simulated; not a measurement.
{"formula": "C10H10B2N4", "space_group": "P2_1/m", "property": "spin–orbit splittings at the band edges", "method": {"name": "r²SCAN with spin–orbit coupling", "program": "dft", "known_error": "In our tests on 11 semiconductors with no atom heavier than tellurium, r²SCAN's split-off energies were typically 5% under the measured ones (in Carrier and Wei, arXiv:cond-mat/0403409), while its gaps are usually too narrow, and its spin splittings have had only one test against measurement (Sakano et al., arXiv:1205.3005)."}, "notes": ["The bands, and so the gap, were made self-consistent with spin–orbit coupling, with no atom moved.", "The crystal has an inversion, which with time reversal keeps every level twofold, so no band's spins are split.", "Coordinates of k are in the reciprocal axes of the conventional cell.", "The remaining notes are on the crystal's structure and ground state.", "In a crystal of molecules, the gap in r²SCAN+rVV10 was typically 35 to 45% narrower than by G₀W₀ in our tests."], "values": {"r²SCAN_gap_without_the_coupling_eV": 4.34, "r²SCAN_gap_with_the_coupling_eV": 4.34, "valence_top_at": "zone-boundary point k = (0.5, 0, −0.5)", "conduction_bottom_at": "Γ", "valence_spin_splitting_meV": 0, "valence_spin_splitting_coefficient_α_eV_Å": 0, "conduction_spin_splitting_meV": 0, "conduction_spin_splitting_coefficient_α_eV_Å": 0}, "structure": {"cell": {"a": 4.062, "b": 15.63, "c": 8.115, "beta": 93.68}, "sites": [["C", "4f", 0.0596, 0.1066, 0.2341], ["C", "4f", 0.1712, 0.0351, 0.2438], ["C", "4f", 0.3096, 0.5474, 0.2551], ["C", "4f", 0.3653, 0.5979, 0.3968], ["C", "4f", 0.4228, 0.5972, 0.1269], ["H", "2e", 0.0225, 0.25, 0.8774], ["H", "2e", 0.0816, 0.25, 0.5244], ["H", "2e", 0.4175, 0.25, 0.0411], ["H", "2e", 0.51, 0.25, 0.4116], ["H", "4f", 0.0397, 0.6695, 0.7736], ["H", "4f", 0.3104, 0.5856, 0.5228], ["H", "4f", 0.4228, 0.5845, -0.0036], ["B", "2e", 0.3188, 0.25, 0.8978], ["B", "2e", 0.3794, 0.25, 0.5405], ["N", "4f", 0.5037, 0.6712, 0.3543], ["N", "4f", 0.4615, 0.1708, 0.8106]], "relaxed_in": "r²SCAN+rVV10", "starting_structure": "a measured one from the Crystallography Open Database"}, "ground_state": {"method": "r²SCAN+rVV10", "program": "dft", "energy_above_hull_meV_per_atom": 495, "magnetic_order": "none"}, "notes_on_the_results": {"notes": ["Without the coupling, neither edge is a threefold level that lies clear of the other bands, so no split-off energy is given.", "The remaining notes are on the crystal's structure and ground state.", "Its volume ends 9% smaller than in the measured structure from which it began. The calculation leaves out thermal and zero-point expansion."]}, "run_times": {"this_property": ["r²SCAN single point (52 atoms, 16 k-points): 32 s on 4 vCPUs (Intel Xeon).", "r²SCAN single point (52 atoms, 72 k-points): 19 s on 16 vCPUs (Intel Xeon).", "r²SCAN single point with band energies, 4 runs (52 atoms, 16 k-points): from 14 s (bands at 30 k-points) to 24 s (bands at 59 k-points) on 16 vCPUs (Intel Xeon), summing to 69 s.", "r²SCAN+SOC single point with band energies (52 atoms, 16 k-points, with a search for the band edges over many further k-points): 31 s on 16 vCPUs (Intel Xeon).", "Together these used 34 vCPU-minutes."]}}